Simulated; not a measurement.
{"formula": "YCr4Al8", "space_group": "I4/mmm", "property": "magnetic ground state among collinear orders", "method": {"name": "r²SCAN", "program": "dft", "known_error": "On metals of V to Ni other than oxides and halides in our tests, it told rightly whether a magnet has a net moment or is an antiferromagnet in 82 of 96, made strong magnets' net moments 14% too large on average, and gave moments to 13 of 22 that have no magnetic order."}, "notes": ["The moments are spins alone, and a site's is that within a sphere whose radius is about 0.4 of its atom's shortest bond.", "r²SCAN can give a metal moments that are too large, or that the real one lacks, and can choose the wrong order."], "caution": "Some of these results are doubtful; see the notes after them.", "structure": {"cell": {"a": 9.014, "c": 5.19}, "sites": [["Y", "2a", 0, 0, 0], ["Cr", "8f", 0.25, 0.25, 0.25], ["Al", "8i", 0.3486, 0, 0], ["Al", "8j", 0.2742, 0.5, 0]], "relaxed_in": "r²SCAN", "starting_structure": "a calculated one from the Materials Project"}, "values": {"magnetic_order": "antiferromagnetic", "kind_of_order_is_decided_in_this_method": true, "net_moment_μB_per_formula_unit": 0.0, "site_moments_μB": {"Cr": [2.89, -2.89]}, "list_of_orders": [{"order": "the ground state's order (spins opposed in all of the Cr–Cr pairs at 2.60 Å and none at 4.51 Å)", "energy_meV_per_magnetic_atom": -499}, {"order": "spins opposed in all of the Cr–Cr pairs at 2.60 Å and half at 4.51 Å", "energy_meV_per_magnetic_atom": -291}, {"order": "spins opposed in all of the Cr–Cr pairs at 2.60 Å and all at 4.51 Å", "energy_meV_per_magnetic_atom": -205}, {"order": "spins opposed in half of the Cr–Cr pairs at 2.60 Å and half at 4.51 Å", "energy_meV_per_magnetic_atom": -134}, {"order": "parallel spins", "energy_meV_per_magnetic_atom": 0}]}, "ground_state": {"method": "r²SCAN", "program": "dft", "energy_above_hull_meV_per_atom": 0}, "notes_on_the_results": {"notes": ["By their coarse meshes of k-points, the list's energies can be several meV off.", "Spins are opposed in all of the Cr–Cr pairs at 2.60 Å. The spins form alternating (001) layers, 2.6 Å apart.", "This is the lowest state found from 22 collinear starts. The list's distances and energies, per Cr, are from rougher runs with fewer k-points, on one structure close to the final one. With the two compared states relaxed and with the full k-points, this state lies 408 meV per Cr below parallel spins. The list leaves out further states, from +31 up."]}}